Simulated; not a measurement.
{"film": "amorphous In–Sn oxide (In:Sn = 5:1)", "defect": "an oxygen vacancy", "series": "Oxygen vacancies in amorphous In–Sn oxide (In:Sn = 5:1), from site to site", "method": "Plane-wave PAW DFT in our DFT code, at the one k-point (¼, ¼, ¼) and at the film's own fixed lattice. r²SCAN found the structures, with the middle of a smooth cutoff at 330 eV in the searches and then at 540 eV. HSE06, DD-PBE0 and HISS are single points at those structures, at 510 eV. DD-PBE0 has 1/ε∞ = 0.242 of exact exchange, by the film's calculated ε∞, and HISS is a double range-separated hybrid. An even number of electrons was relaxed without spin, and then tested for a lower magnetic state in r²SCAN, but in the hybrids only at saddles with a narrow gap. \"HSE06, relaxed\" is no single point, but has each structure converged again in HSE06. At each charge DFT relaxed starting structures about the site, and for a full shell that stayed there a learned potential proposed more. The lowest form at the site was taken, which needn't be the lowest in the cell. Where hops were searched, it then settled, step by step, into any lower minimum that it reaches with its electrons kept, either over less than 0.2 eV or, if that minimum is no hop away, by a way no higher than its lowest hop. Values are for the settled form unless they say otherwise. A vacancy lies at that O site of the perfect film which is left over when all O are matched to those by the least movement, so it can move while trapped electrons stay on some of the same metals. An ionised one often settles at another site, and its main level then includes that move. Annealing, which wasn't done, would let an ionised one find lower sites and the glass close up further about it, and so raise its levels. Where no other start held two electrons, some moved metals or an O by 1 to 3 Å to make room for them, and how fast such a form arises is unknown. A formation energy has the Fermi level at the conduction edge, counts O from ½O₂ and H from ½H₂ at rest, and has Kumagai and Oba's correction for a charge's images. A level (q/q′) is the Fermi level at which those charges tie. Levels are counted from the same method's conduction edge in the perfect cell, with its atoms at rest, so a negative one is in the gap and a positive one in the band. That edge is at Γ, from a 2×2×2 mesh. Electrons that spread over more than a quarter of the atoms are the band's, and give no value. Atoms' shares and charges, lengths and harmonic wavenumbers are r²SCAN's. A free energy adds the ideal gas and three modes for each atom that comes or goes, and no other change in the film's vibrations or edges. To see whether the glass itself had relaxed, each full shell's form was undone, with any missing O put back in the best of up to 25 holes. A form one hop away wasn't, and may include such a gain. It's the end of one of the lowest few hops, and others may end lower. A metal counts as bonded to O and to H within 2.65 and 2.45 Å for In and 2.6 and 2.35 Å for Sn. A bond to O is broken or made if it passes that by 0.15 Å on both sides. Coordinates are in Å from the O, the vacant site, the H or the middle of two H.", "film's_making": "The film is modelled by 6 cubic and periodic cells of 155 atoms, with no surface and no hydrogen of their own. They're fully oxidised (In at +3, Sn at +4), so no cation dopes them, and they have no carriers. A learned potential cooled each from a melt, at 30 K/ps from 1,900 to 700 K, at no pressure. Its cations began mixed at random, and cells so small can't show whether they would separate. 3 more of this film's cells were dropped for beginning to crystallise. r²SCAN relaxed the cells to zero pressure, though a cube keeps a shear stress, mostly of 1 to 2 GPa, and aged them: it put a vacancy (neutral, and +2) or a proton at each O, or a hydride beside each metal atom, relaxed, undid that and relaxed again, and kept forms that were over 0.04 eV lower with no O–O or metal–metal bond. A wider search can still find lower ones. A sputtered or ALD film isn't made so, and its structure may differ.", "known_errors": "A random sample of defects was repeated, across some tens of amorphous oxides of In or Sn with various other cations. At the same structures, 34 r²SCAN levels differed in VASP by 0.03 eV, and 70 formation energies by 0.05 (root mean squares; 2 and 4% of the gap). From each method's conduction edge, 136 levels lay on average 0.53 eV higher in r²SCAN than in the RPA with G₀W₀'s edge, and 0.38 higher in HSE06 (20 and 14% of G₀W₀'s gap). DD-PBE0's and HISS's differed from the RPA's by 2 and 4% of it (root mean squares), though their gaps are 19 and 23% wider. None of those was a one-electron level, or that of a hydroxyl's own search. The following tests are of the same methods in amorphous In–Ga–Zn oxides, and not in this film. At 34 sites r²SCAN's search was repeated with twice the effort and another seed. Of their 60 forms, 49 kept their energy within 0.05 eV. Seven came out lower, by up to 0.4 eV (about 30% of r²SCAN's gap), and four higher, by up to 0.75. Forms in five compositions were relaxed again in cells eight times as large, in r²SCAN at the lower cutoff and with no new search. Some bare vacancies then gave their electrons to the band, and fell by 0.4 to 1.5 eV (30% of r²SCAN's gap or more), so the small cell can hold forms that a film wouldn't. They were all three neutral ones whose filled level lay within 0.3 eV of the conduction edge, three of 13 from there to 0.7, and seven of nine at +1 within 0.6, but none of 13 deeper forms. With electrons kept at the defect, 39 levels moved by 0.05 eV (root mean square; 4% of that gap), and 81 formation energies by 0.06, but 20 others, in which more than five atoms move over 0.5 Å, by 0.18 (15%). Where the ionised vacancy barely stays at its site, how far it settles depends on the search. ", "lab_check": "Nothing that this method gives for defects in this film has been checked against measurements. Against six measured amorphous oxides with Sn or Mg, HSE06's gaps were on average 31% too narrow, and HISS's and DD-PBE0's 12 and 15% off (root mean squares). What follows is of the same method in oxides of In, Ga and Zn alone. We found no measured thermodynamic level or formation energy of this defect in an amorphous film, so those and their trends with composition are unchecked. In crystalline ZnO, each method makes the vacancy deep, with no stable +1 charge, as is observed. Its filled level's depth there was 32% (1.0 eV) less than its absorption peak's energy in HSE06, which misses our bar of 0.8 eV, and 9 to 11% less in DD-PBE0 and HISS. With no bar set, 53 neutral vacancies' filled levels in amorphous InGaZnO₄ were compared with the mean optical depths of states in two sorts of transistor, which were put down to vacancies only by comparison with DFT. On average HSE06's were 17 and 31% too shallow, DD-PBE0's 36 and 13% too deep, and HISS's within 15%. HSE06's gap of amorphous InGaZnO₄ is 21% under measured ones, and DD-PBE0's and HISS's are 8 to 9% over.", "cell": {"atoms": "In50 Sn10 O95", "side_Å": 12.59, "film's_density_g/cm³": 6.92}, "site": "cell 2, site 140 (In3), an O that was chosen at random, apart from its cell's others", "that_O_in_the_perfect_film": {"its_metals_(and_how_many_O_each_has)": "In at 2.04 Å (6 O), In at 2.14 Å (6 O), In at 2.38 Å (6 O)", "Bader_charge_e": -1.28, "electron's_potential_energy_over_the_mean_at_O_eV": 0.9, "atoms_within_3.5_Å_xyz": "O 0.00 0.00 0.00; In 0.46 -1.41 1.41; In 0.98 1.86 0.36; In -0.68 -1.24 -1.91; O -2.30 -0.03 -1.02; O 0.24 -2.66 -0.65; In -2.58 -0.45 1.03; In -1.53 1.83 -1.70; O 0.06 1.87 2.29; O 1.44 2.01 -1.66; O 2.90 0.76 0.37; O -0.60 0.55 -3.02; O -1.46 -1.23 2.57; O -0.90 3.09 -0.14; O 1.63 -0.32 2.84"}, "cell's_gap_eV": {"r²SCAN": 0.84, "HSE06": 1.75, "DD-PBE0": 2.36, "HISS": 2.68, "HSE06, relaxed": 1.82}, "calculated_static_permittivity_in_the_correction": 17.0, "charges": [{"charge": "+2", "starting_structures": "24, of which 4 went to another place or bonding", "has_settled_at_another_O_site": {"its_metals_(and_how_many_O_each_has)": "In at 2.05 Å (6 O), In at 2.11 Å (5 O), In at 2.12 Å (5 O), In at 2.20 Å (6 O)", "Bader_charge_e": -1.27, "electron's_potential_energy_over_the_mean_at_O_eV": 0.46}, "from_the_chosen_site_Å": 2.51, "film's_change": {"furthest_move": "O by 1.75 Å", "move_over_0.5_Å": "1 O", "bonds_broken": "2 In–O", "bonds_made": "2 In–O"}, "atoms_within_3.5_Å_xyz": "O 1.50 -0.12 0.91; In -1.76 -0.92 -0.83; In -0.30 -0.41 2.14; In 1.01 1.98 -0.69; In 1.64 -1.35 -1.01; O 1.42 0.46 -1.95; O -1.35 -1.89 1.10; O -0.84 1.56 1.94; O -0.16 -2.46 -1.07; O -1.36 0.16 -2.47; O -1.02 2.53 -0.92; O -3.04 0.13 0.54", "formation_energy_eV": {"r²SCAN": 0.65, "HSE06": 0.74, "DD-PBE0": 1.29, "HISS": 1.93, "HSE06, relaxed": 0.81}, "of_which_the_images'_correction_in_r²SCAN_eV": 0.33, "formation_energy_at_the_chosen_site,_before_it_settles_eV": {"r²SCAN": 0.98, "HSE06": 0.95, "DD-PBE0": 1.5, "HISS": 1.99, "HSE06, relaxed": 1.03}, "to_add_for_a_free_energy_eV": {"for its O, against 0.2 bar of O₂": {"100 °C": -0.38, "250 °C": -0.52}}}, {"charge": "+1", "starting_structures": "1, of which 1 gave electrons to the conduction band", "no_form": "r²SCAN found none here, and the hybrids weren't tried."}, {"charge": "0", "starting_structures": "57, of which 54 gave electrons to the conduction band and 3 went to another place or bonding", "no_form": "r²SCAN found none here, and the hybrids weren't tried."}], "level_(+2/0)_from_the_conduction_edge_eV": "None was found: in r²SCAN no starting structure held further electrons at the defect while that stayed at its site, so there it's a shallow donor.", "note_on_the_runs": "A run of rough relaxations has up to four, with the time of all and the steps of the longest.", "run_times": ["rough r²SCAN relaxations of a search, in our DFT code, 26 runs (154 to 155 atoms): 47 to 1,366 s each on 4 vCPUs (AMD EPYC, Intel Xeon).", "relaxations with a learned potential, and not DFT (154 atoms): 7 s on one shared H100.", "r²SCAN relaxation and single point, in our DFT code, 3 runs (154 to 155 atoms): 148 to 200 s each on 8 vCPUs (AMD EPYC, AMD EPYC 9755).", "single points in HSE06, DD-PBE0, HISS, with the search for lower states, in our DFT code, 2 runs (154 atoms): 848 to 1,188 s each on 16 vCPUs (Intel Xeon).", "HSE06 relaxation and single point, in our DFT code, 2 runs (154 atoms): 443 to 758 s each on 16 vCPUs (AMD EPYC, AMD EPYC 9755).", "the molecule O₂ in each method, in our DFT code (2 atoms): 290 s on 8 vCPUs (AMD EPYC).", "r²SCAN force constants by finite differences, in our DFT code (155 atoms): 152 s on 8 vCPUs (AMD EPYC).", "single points in HSE06, DD-PBE0, HISS, with the search for lower states, in our DFT code (155 atoms): 45 s on one H100.", "HSE06 relaxation and single point, in our DFT code (155 atoms): 20 s on one H100.", "single points in r²SCAN, HSE06, DD-PBE0, HISS, with the search for lower states, in our DFT code (155 atoms): 3,562 s on 32 vCPUs (AMD EPYC 9755).", "single points in HSE06, with the search for lower states, in our DFT code (155 atoms): 1,175 s on 32 vCPUs (AMD EPYC 9755)."]}